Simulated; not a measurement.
{"formula": "Sr9Cu2Zn4O14", "space_group": "C2/m", "property": "point defect", "of": {"defect": "F on O's site", "site": ["O", "4i", 0.0811, 0, 0.5906]}, "method": {"name": "r²SCAN supercell at one k-point, searched from several starting structures in PBEsol, corrected for its size, and set against HSE06's band edges", "program": "VASP 6.6.1, with our DFT code for the band edges and the permittivity, and pydefect 0.10.1 for the correction"}, "notes": ["The remaining notes are on the crystal's structure and ground state.", "r²SCAN binds monovalent Cu in oxides too weakly against divalent Cu and the metal, by about 0.1 eV for each Cu atom in our test against measurement. So it makes Cu₂O unstable against CuO and Cu, though the real one is stable.", "r²SCAN puts Cu's and Ag's filled d levels too high, so such a compound's gap is typically 0.8 to 1.5 eV too narrow, and can close."], "caution": "Some of these results are doubtful; see the notes after them.", "values": {"host_band_gap_eV": 3.63, "stable_charges": null, "transition_levels": [{"charges": "+1/0", "above_valence_band_eV": null, "below_conduction_band_eV": null}, {"charges": "0/-1", "above_valence_band_eV": null, "below_conduction_band_eV": null}], "formation_energy_with_fermi_level_at_valence_band_top_eV": {"+1": -0.82, "0": null, "-1": 5.48}, "formation_energy_with_fermi_level_in_mid_gap_eV": 0.99, "growth_for_these_energies": {"favours_the_defect": "most", "chemical_potentials_from_elements_at_0_K_eV": {"F": -4.38, "O": -2.0}, "in_equilibrium_with": ["elemental Cu", "solid SrO from the Materials Project", "solid Sr₂CuO₃ from the Materials Project", "solid SrF₂ from the Materials Project"]}, "unpaired_electrons": {"+1": 0, "0": 1, "-1": 0}}, "structure": {"cell": {"a": 22.109, "b": 3.614, "c": 11.298, "beta": 98.62}, "sites": [["Sr", "2a", 0, 0, 0], ["Sr", "4i", 0.0096, 0, 0.3087], ["Sr", "4i", 0.1866, 0, 0.3977], ["Sr", "4i", 0.1862, 0, 0.7251], ["Sr", "4i", 0.1934, 0, 0.0703], ["Cu", "4i", 0.3933, 0, 0.1238], ["Zn", "4i", 0.3899, 0, 0.7972], ["Zn", "4i", 0.3975, 0, 0.4616], ["O", "4i", 0.0811, 0, 0.5906], ["O", "4i", 0.0936, 0, 0.1437], ["O", "4i", 0.2974, 0, 0.7689], ["O", "4i", 0.3033, 0, 0.4297], ["O", "4i", 0.3095, 0, 0.0986], ["O", "4i", 0.4114, 0, 0.6355], ["O", "4i", 0.4748, 0, 0.1497]], "relaxed_in": "r²SCAN", "starting_structure": "a measured one from the Crystallography Open Database"}, "ground_state": {"method": "r²SCAN", "program": "our DFT code", "energy_above_hull_meV_per_atom": 2, "magnetic_order": "none"}, "notes_on_the_results": {"notes": ["Charges from +1 to −1 were calculated, in a supercell of 87 atoms whose images lie 10.8 Å apart. There, at one mean-value k-point, away from Γ, VASP relaxed 13 defect structures with PBEsol, and then, with r²SCAN, the best at each charge that the defect held. A relaxation stops, often at its first step in the second functional, once it is predicted to gain under 4 meV more in the first or 8 meV in the second, and that gain is counted. One that runs out of steps may have up to 50 meV left. The size correction (after Kumagai and Oba) uses a static permittivity of 12.0 to 13.2 by axis. Of three sites it is on the one that is lowest at a charge of +1, by 0.19 and 0.83 eV in PBEsol. Its other charges were started only there, and on another site its levels may differ. Of the seven sites that O has, only three were calculated.", "Aligned by the mean electrostatic potential, HSE06's valence-band top lies 1.03 eV below r²SCAN's, and its conduction-band bottom 0.26 eV above r²SCAN's, whose gap is 2.34 eV with the supercell's settings. Unless it is said below, a deep level stays put while those edges move, so its depth changes by that edge's shift.", "The charges' crossing (+1/−1) lies 3.15 eV above the valence-band top.", "At a charge of +1, it has 2 Zn at 2.25 Å and 2 Sr at 2.49 to 2.62 Å, where O had 2 Zn at 1.98 Å and 2 Sr at 2.45 to 2.58 Å. At a charge of −1, it has 1 Zn at 1.97 Å, 2 Sr at 2.43 to 2.48 Å and 1 Cu at 2.49 Å, where O had 2 Zn at 1.98 Å and 2 Sr at 2.45 to 2.58 Å (of which 1 Zn is now 3.26 Å away), and lies 1.5 Å off the site. At a charge of 0 the defect has the localised electron. 34% of its orbital is on one Zn, with 27% in all on three O nearby. The Zn's 3 bonds to O, of 1.89 to 1.97 Å, lengthen by between 0.06 and 0.16 Å. The Zn moves 0.29 Å relative to those neighbours. Farther out, one F at 2.24 Å moves most, by 0.85 Å outwards.", "These energies put the crystal 2 meV per atom above its competing phases of other formulas, which is within the functional's error, so it is taken as level with them, which narrows the chemical potentials' range or fixes them.", "The following capture's numbers are only for information, and aren't settled, since the energy of one of its two charges isn't. At a charge of 0 the defect can capture a hole from the valence-band top, which frees 2.94 eV. The atoms then move, by 4.7 amu^½ Å in mass-weighted distance, and give 1.32 eV to phonons, so the emission peaks at 1.63 eV. Of that relaxation, 0.29 eV is the correction for the cell's size, mostly for the ions' polarisation beyond it. The motion and its forces are only those within the cell. By the forces that set off that motion, the phonons' mean energy is 37 meV, and so the Huang–Rhys factor is 36. That makes the band 0.52 eV wide at half its height in the cold, and 0.66 eV at 300 K. The two states' parabolas cross 0.50 eV up, which is the classical barrier to capture without light. Any error in HSE06's gap passes into these energies.", "At a charge of 0 the electron is loosely trapped. In our tests such ones came out up to 1.1 eV deeper than in HSE06, so that charge's energy and levels aren't settled.", "These numbers aren't settled, and are only for information. The charges that came out stable are +1, 0 and −1. With the Fermi level at the valence-band top, the formation energy came out at 2.12 eV at a charge of 0. A localised carrier's energy is from an orbital of the distorted cell without it, and moves with its band edge from r²SCAN to HSE06. Counted from the valence-band top, the runs put the level (+1/0) at 2.94 eV and the level (0/−1) at 3.36 eV.", "F₂ and O₂ are taken as no richer than at 1000 K and 1 bar, and all else is at 0 K. With the Fermi level less than 0.82 eV above the valence-band top its energy is below zero, so it would form until it had pushed the Fermi level back.", "Only the nearest neighbours are listed, so longer bonds may be left out. HSE06 often makes so wide a gap too narrow, by a few tenths of an eV or, in the widest, by over 2 eV, so levels may lie further from one edge or both than is given, and one just inside the true gap may be missed. The edges' error also passes into the formation energies of charged states, and of those with a shallow or localised carrier."], "on_the_method": {"known_error": "Twenty donors' levels were 0.15 eV from measured ones on average, but the seven deeper than 0.1 eV were 0.4 off and the worst 1.4; formation energies were 0.5 eV off for Schottky and Frenkel pairs, nearly all in halides, and a like calculation of neutral oxygen vacancies was 0.8 eV off."}}, "run_times": {"this_property": ["Our DFT code, r²SCAN single point (29 atoms, 40 k-points): 28 s on 4 vCPUs (AMD EPYC).", "Our DFT code, HSE06 single point with band energies (29 atoms, 40 k-points, bands at 2 k-points): 4.3 min on 32 vCPUs (AMD EPYC).", "Our DFT code, r²SCAN single point with band energies (29 atoms, 60 k-points, bands at 4 k-points): 11 s on 16 vCPUs (AMD EPYC).", "Our DFT code, r²SCAN DFPT Γ-point phonons, permittivity and Born charges with their ground state (29 atoms, 40 k-points, further k-points of its own for the field's response): 3.1 min on 16 vCPUs (AMD EPYC).", "pydefect, finite-size charge corrections, 16 runs: 2 to 6 s each on 4 vCPUs (AMD EPYC), summing to 47 s.", "Its runs, timed or not, include those on the perfect crystal, and any on an element, but not those behind its hull of competing phases."]}}